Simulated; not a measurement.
{"formula": "Zr2Co2Sn", "space_group": "P4/mbm", "property": "magnetic moments under pressure", "method": {"name": "r²SCAN, from cells of slightly less and more volume with the shape and atoms relaxed, at 0 K", "program": "dft", "known_error": "In our tests of r²SCAN on three strongly magnetic metals, the net moment's fall with pressure was within 12% of the measured one in two of them, but three times too small in YFe₂, and in 29 crystals whose d ln m/d ln V was 1 or more, another meta-GGA found no magnetic order in half, and typically differed by a factor of two in the rest."}, "notes": ["The values leave out spin–orbit coupling.", "The remaining notes are on the crystal's structure and ground state.", "r²SCAN puts the magnetic metals Cr, Fe and Co too low in energy beside many of their compounds, so one that has been made can seem unstable, most of all where that element is among its competing phases.", "r²SCAN can give a metal moments that are too large, or that the real one lacks, and can choose the wrong order."], "values": {"log_moment_slope_with_log_volume": 1.12, "hydrostatic_bulk_modulus_GPa": 131}, "structure": {"cell": {"a": 7.15, "c": 3.406}, "sites": [["Zr", "4g", 0.1738, 0.6738, 0], ["Co", "4h", 0.3816, 0.8816, 0.5], ["Sn", "2b", 0, 0, 0.5]], "relaxed_in": "r²SCAN", "starting_structure": "a calculated one from the Alexandria database"}, "ground_state": {"method": "r²SCAN", "program": "dft", "energy_above_hull_meV_per_atom": 20, "magnetic_order": "antiferromagnetic"}, "notes_on_the_results": {"notes": ["With 2% less and more volume (steps of 0.02 in ln V), and the shape and atoms relaxed, in the same magnetic order, the pressure changes by +2.73 and −2.51 GPa, which is a bulk modulus of 131 GPa. Each 1% of volume changes a by 0.31% and c by 0.39%.", "The integral of the spin density's size, which is 0.70 μB per atom, changes by −2.29% when squeezed and by +2.19% when stretched, so d ln m/d ln V is 1.12."]}, "run_times": {"this_property": ["r²SCAN relaxation in a fixed cell, 5 runs (10 atoms, 500 k-points, spin-polarised): from 17 s (2 steps) to 57 s (4 steps) on 16 vCPUs, summing to 3.1 min."]}}